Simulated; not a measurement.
{"formula": "RbTl2UI8", "space_group": "P-1", "property": "electric field gradients and quadrupole couplings", "method": {"name": "r²SCAN+U (U = 1 eV on uranium)", "program": "dft", "known_error": "In our tests on 74 crystals, none a known magnet or with a U, 83 quadrupole couplings lay typically 10% from the measured ones, but small ones can be far off, and in four salts with nearly degenerate d orbitals Fe's Mössbauer splittings were mostly 1.6 to 3 times too large."}, "notes": ["The gradients are for atoms at rest. Vzz is the tensor's principal value of largest size. A coupling is the size of eQVzz/h, for the isotope's tabulated quadrupole moment Q (Stone, IAEA, INDC(NDS)-0833, 2021). A site's number counts its element's sites in the structure's order.", "Spin–orbit coupling is left out, which can move the gradients at and beside Tl, U and I. In our tests it moved some heavy elements' by next to nothing, and Bi's in Bi₂Se₃ by over half.", "We haven't compared a gradient at Tl with measurement, so the known error doesn't cover it.", "The gradients are those of the magnetic state, whose order, uneven filling of the orbitals or slight distortion can give a site a gradient or an asymmetry that the structure's symmetry forbids. Where it makes a site's atoms differ, the largest is given. An NQR line leaves out the hyperfine field of that order, which would split it.", "The remaining notes are on the crystal's structure and ground state.", "The ground state's moments on uranium are the spins alone, without the orbital moments that spin–orbit coupling brings. The real moments on uranium, and their order, may be quite different, or they may vanish.", "In our tests on UO₂, CeO₂ and CeF₃, the gap in r²SCAN+U was about 1 to 3 eV too narrow (against the measured gaps in Chen and Kaltsoyannis, J. Phys. Chem. C 126, 11426, 2022; Lukens et al., Chemical Science, 2023; and Itoh et al., Journal of Luminescence, 2009).", "r²SCAN+U can choose the wrong magnetic order, or give one to a crystal that really has none."], "caution": "The crystal's structure or ground state is in some doubt; see the notes after the results.", "structure": {"cell": {"a": 7.706, "b": 7.84, "c": 9.996, "alpha": 94.7, "beta": 106.86, "gamma": 92.63}, "sites": [["Rb", "1a", 0, 0, 0], ["Tl", "2i", 0.4021, 0.4884, 0.7485], ["U", "1b", 0, 0, 0.5], ["I", "2i", 0.1178, 0.6806, 0.3968], ["I", "2i", 0.2376, 0.1906, 0.3691], ["I", "2i", 0.3081, 0.0232, 0.7613], ["I", "2i", 0.2491, 0.6073, 0.0041]], "relaxed_in": "r²SCAN+U (U = 1 eV on uranium)", "starting_structure": "a calculated one from the Alexandria database"}, "values": {"sites": {"Rb": {"Vzz_1e21_V_per_m2": -3.12, "asymmetry": 0.66, "isotope": "87Rb", "quadrupole_coupling_size_MHz": 10.1, "highest_NQR_line_MHz": 5.39}, "Tl": {"Vzz_1e21_V_per_m2": 21.4, "asymmetry": 0.52}, "U": {"Vzz_1e21_V_per_m2": null}, "I1": {"Vzz_1e21_V_per_m2": 17.5, "asymmetry": 0.17, "Vzz_axis": "towards a neighbouring U", "isotope": "127I", "quadrupole_coupling_size_MHz": 291, "highest_NQR_line_MHz": 86.8}, "I2": {"Vzz_1e21_V_per_m2": 19.9, "asymmetry": 0.33, "Vzz_axis": "towards a neighbouring U", "isotope": "127I", "quadrupole_coupling_size_MHz": 330, "highest_NQR_line_MHz": 97.1}, "I3": {"Vzz_1e21_V_per_m2": 16.7, "asymmetry": 0.36, "Vzz_axis": "towards a neighbouring U", "isotope": "127I", "quadrupole_coupling_size_MHz": 278, "highest_NQR_line_MHz": 81.5}, "I4": {"Vzz_1e21_V_per_m2": -11.7, "asymmetry": 0.47, "Vzz_axis": "at 79° to its shortest bond (to Tl)", "isotope": "127I", "quadrupole_coupling_size_MHz": 195, "highest_NQR_line_MHz": 56.4}}}, "ground_state": {"method": "r²SCAN+U", "program": "dft", "energy_above_hull_meV_per_atom": 83, "magnetic_order": "antiferromagnetic"}, "notes_on_the_results": {"notes": ["In 10²¹ V/m², Vzz comes out as −6.99 (asymmetry 0.44) at U. That isn't given as a value, since the f shell may be partly filled, and this calculation can't be relied on for which of its orbitals are filled.", "By Löwdin's projections, I1's p orbital along the axis of Vzz holds 1.59 electrons, and the two across it 1.76 each on average; I2's p orbital along the axis of Vzz holds 1.61 electrons, and the two across it 1.80 each on average; I3's p orbital along the axis of Vzz holds 1.62 electrons, and the two across it 1.78 each on average. These counts move charge from anions to cations, so they compare only between sites with like neighbours, and to about 0.03 electron. In our tests an imbalance of under 0.2 electron followed the gradient poorly.", "The remaining notes are on the crystal's structure and ground state.", "The crystal's relaxation moved far from the starting structure.", "The electrons with a U may settle in several states, and this is the lowest that a search found in this cell.", "The ground state's band edges weren't searched for again with spin–orbit coupling, so its gap with that may be too wide."]}, "run_times": {"this_property": ["r²SCAN+U single point with electric field gradients (24 atoms, 36 k-points, spin-polarised): 3.3 min on 16 vCPUs (Intel Xeon).", "r²SCAN+U single point (24 atoms, 36 k-points, spin-polarised): 2.6 min on 16 vCPUs (AMD EPYC).", "Together these used 95 vCPU-minutes."]}}